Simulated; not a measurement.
{"material": "amorphous Ge₃₀Se₃₆Te₃₄", "family": "selector and phase-change alloys", "design": {"base": "Ge", "second": "Te", "second_percent": 34, "third": "Se", "third_percent": 36, "fourth": null, "fourth_percent": 0}, "nominal_atomic_percent": {"Ge": 30.0, "Se": 36.0, "Te": 34.0}, "method": "One cell of this glass, which learned potentials quenched from the melt and DFT then relaxed. One cell's values scatter about the glass's. The melts were cooled under a load, which was chosen to bring six trial glasses near their measured densities. So fast a quench leaves more disorder than a real glass has, and the composition may really crystallise or unmix. VASP then calculated the cells in r²SCAN+rVV10 at one k-point, without spin. A learned potential proposes how the ions follow a strain or a field, and directions in which it slides are pinned. That can leave one cell's modulus a fifth too high. The moduli are Voigt's averages, an upper bound. Neighbours are counted within 0.4 Å of the sum of their covalent radii but not across four-membered rings, and their means are over the atoms. The mean bond length averages each kind of bond's median. The formation energy is from the elements' crystals and molecules, with no correction. The electrons' responses are plain r²SCAN's. The spectrum is of independent electrons on a finer mesh, with the empty bands raised by HSE06's shift. Tauc's line is fitted where α is 100,000 to 400,000 per cm. The index is at 1550 nm, from that spectrum alone. The index leaves out the defects' absorption, below the Tauc gap or under 0.25 eV in r²SCAN. A nearly gapless cell's index can be a fifth from the others'.", "check_against_measurements": {"summary": "Against measurements on chalcogenide films and glasses, this method's mean error, and its root-mean-square error in a change, were: density 3% low and 4% (32 cases, and 1 with no value); Young's modulus 14% low and 20% (32 cases); index 7% high and 11% (18 cases); dielectric constant κ 4% high and 24% (8 cases, and 2 with no value); Tauc gap 22% low and 29% (27 cases). Over amorphous materials of all sorts, they were 1% high and 2% for 50 bond lengths, and 1% high and 13% for 53 coordination numbers. Between like materials the Tauc gap did no better than predicting no change. There were too few cases to judge dielectric constant κ. No formation energy or thermal conductivity was compared.", "properties": {"density": {"bar": "met", "least_change_taken_as_resolved": "10%"}, "Young's modulus": {"bar": "missed, with an error in a change of 20%, against a bar of 13% and 44% for predicting no change", "least_change_taken_as_resolved": "22%"}, "refractive index": {"bar": "missed, with an error in a change of 11%, against a bar of 3.5% and 22% for predicting no change", "least_change_taken_as_resolved": "13%"}, "mean bond length": {"bar": "missed, with an error in a change of 2.7% among films, against a bar of 2% and 22% for predicting no change", "least_change_taken_as_resolved": "4%"}, "mean coordination number": {"bar": "missed, with an error in a change of 13% (15% among films), against a bar of 10% and 69% for predicting no change", "least_change_taken_as_resolved": "17%"}}, "failed": {"Tauc gap, between like materials": "an error in a change of 29%, against a bar of 9% and 24% for predicting no change"}}, "atoms_in_the_cell": {"Ge": 30, "Se": 36, "Te": 34}, "density_g_per_cm3": 4.86, "youngs_modulus_gpa": 21.876, "mean_coordination": 2.6, "mean_bond_length_angstrom": 2.522, "formation_energy_ev_per_atom": -0.069, "static_dielectric_constant": 15.101, "refractive_index": 3.334, "tauc_gap_ev": 0.949, "bulk_modulus_gpa": 15.279, "shear_modulus_gpa": 8.672, "electronic_dielectric_constant": 10.053, "hse06_gap_between_levels_at_gamma_ev": 1.06, "failures": [], "structure_from_the_learned_potential": {"cubic_cell_side_angstrom": 14.643, "positions_angstrom": {"Ge": [[14.182, 0.947, 5.421], [3.306, 6.884, 1.76], [14.583, 12.476, 0.566], [5.796, 2.785, 13.992], [5.452, 8.413, 4.658], [7.049, 6.619, 3.744], [10.814, 11.997, 0.639], [4.344, 14.503, 5.145], [0.218, 11.682, 11.611], [13.812, 4.254, 9.813], [4.652, 3.616, 6.168], [10.993, 3.859, 3.147], [7.668, 10.353, 13.177], [13.671, 8.93, 4.353], [10.632, 9.109, 6.295], [12.858, 14.434, 12.903], [0.016, 6.339, 13.056], [7.403, 10.596, 2.163], [10.436, 7.785, 2.935], [13.709, 9.828, 7.921], [7.335, 0.497, 11.46], [2.527, 4.42, 9.176], [9.246, 7.405, 11.238], [10.532, 1.965, 5.648], [4.712, 6.649, 7.905], [6.835, 2.371, 3.322], [14.156, 6.873, 1.903], [8.798, 14.624, 8.205], [8.796, 4.001, 12.972], [10.776, 2.054, 10.492]], "Se": [[6.774, 4.913, 13.71], [3.077, 6.685, 9.676], [12.698, 11.983, 7.818], [11.414, 4.143, 5.487], [3.742, 7.393, 14.099], [10.362, 5.709, 12.573], [13.694, 6.408, 10.861], [11.715, 3.521, 8.885], [13.626, 13.545, 10.819], [9.585, 2.372, 14.499], [0.08, 0.042, 14.337], [12.819, 6.42, 14.628], [10.675, 13.584, 13.513], [13.732, 10.913, 13.576], [1.315, 4.315, 13.421], [0.594, 9.369, 6.1], [11.774, 10.332, 4.602], [1.384, 5.411, 1.711], [0.112, 2.784, 3.995], [3.542, 5.711, 6.032], [5.347, 8.764, 7.067], [11.971, 0.091, 5.662], [9.062, 12.346, 2.234], [6.658, 0.242, 4.565], [8.056, 8.332, 1.795], [3.413, 2.172, 4.797], [13.192, 6.578, 4.088], [10.546, 14.404, 9.853], [12.1, 8.066, 7.912], [6.642, 14.628, 9.118], [8.498, 2.89, 10.826], [9.423, 7.381, 5.211], [9.79, 5.501, 2.01], [4.358, 3.017, 8.539], [8.963, 2.193, 7.397], [14.519, 9.213, 2.128]], "Te": [[12.719, 12.522, 2.343], [11.001, 9.359, 11.475], [9.498, 1.666, 3.255], [3.082, 8.731, 3.549], [8.925, 6.837, 8.729], [1.56, 8.483, 13.5], [2.696, 12.193, 12.301], [5.624, 10.295, 10.185], [3.837, 2.695, 0.993], [4.877, 1.666, 11.843], [4.037, 0.089, 14.567], [5.825, 11.128, 0.171], [6.95, 7.997, 12.347], [0.489, 4.439, 7.514], [4.245, 11.745, 8.328], [6.333, 10.905, 4.471], [7.434, 0.938, 0.198], [0.628, 13.28, 4.822], [1.248, 3.064, 11.15], [5.152, 5.275, 2.343], [0.502, 12.947, 7.615], [0.583, 9.628, 10.024], [0.495, 1.265, 7.833], [7.651, 12.008, 11.136], [7.093, 4.192, 5.431], [13.174, 2.849, 2.032], [8.779, 12.871, 6.277], [10.123, 9.562, 14.136], [6.679, 5.274, 9.06], [2.165, 11.629, 1.672], [3.119, 13.647, 10.052], [9.499, 10.777, 7.961], [12.453, 2.339, 12.472], [2.907, 14.182, 2.479]]}}, "structure_relaxed_by_dft": {"cubic_cell_side_angstrom": 14.733, "positions_angstrom": {"Ge": [[14.137, 1.201, 5.595], [3.339, 6.962, 1.833], [14.526, 12.512, 0.49], [6.121, 2.688, 14.037], [5.534, 8.32, 4.699], [7.075, 6.446, 3.693], [10.669, 12.028, 0.56], [4.335, 14.625, 5.104], [0.173, 11.681, 11.676], [13.661, 4.263, 10.194], [4.583, 3.658, 6.218], [10.955, 3.973, 3.176], [7.629, 10.28, 13.268], [13.737, 8.919, 4.421], [10.726, 9.144, 6.408], [12.743, 14.468, 12.811], [0.07, 6.426, 13.14], [7.406, 10.686, 2.217], [10.553, 7.882, 3.008], [13.791, 9.838, 7.97], [7.791, 0.385, 11.606], [2.559, 4.468, 9.397], [9.25, 7.446, 11.287], [10.41, 2.074, 5.687], [4.7, 6.688, 7.933], [6.757, 2.46, 3.331], [14.247, 6.921, 1.907], [8.968, 14.622, 8.199], [9.064, 3.981, 12.986], [10.947, 2.239, 10.291]], "Se": [[7.031, 4.845, 13.837], [3.044, 6.781, 9.688], [12.839, 12.025, 7.756], [11.196, 4.292, 5.535], [3.76, 7.491, 14.278], [10.531, 5.76, 12.482], [14.004, 6.615, 10.914], [11.573, 3.973, 8.843], [13.585, 13.4, 10.812], [9.965, 2.399, 14.488], [14.6, 14.699, 14.332], [12.932, 6.498, 14.705], [10.575, 13.428, 13.397], [13.771, 10.856, 13.639], [1.5, 4.521, 13.606], [0.58, 9.261, 6.173], [11.875, 10.371, 4.713], [1.423, 5.504, 1.872], [14.636, 3.141, 4.277], [3.496, 5.758, 6.063], [5.413, 8.78, 7.097], [11.943, 0.265, 5.748], [9.001, 12.466, 2.237], [6.633, 0.278, 4.477], [8.201, 8.5, 1.811], [3.399, 2.21, 4.805], [13.197, 6.594, 4.062], [10.838, 14.65, 9.693], [12.166, 8.072, 8.038], [6.9, 14.521, 9.302], [8.632, 2.845, 10.879], [9.493, 7.491, 5.272], [9.889, 5.65, 1.964], [4.354, 3.064, 8.595], [8.706, 2.045, 7.305], [14.605, 9.257, 2.213]], "Te": [[12.59, 12.5, 2.214], [10.918, 9.452, 11.559], [9.456, 1.779, 3.261], [3.158, 8.8, 3.614], [8.853, 6.916, 8.779], [1.551, 8.583, 13.731], [2.59, 12.406, 12.411], [5.565, 10.364, 10.366], [3.98, 2.529, 0.725], [5.311, 1.431, 11.91], [4.62, 14.601, 14.647], [5.769, 11.018, 0.212], [6.937, 7.901, 12.447], [0.397, 4.335, 7.857], [4.265, 11.821, 8.499], [6.391, 10.872, 4.552], [7.782, 0.896, 0.215], [0.538, 13.719, 4.765], [1.663, 3.113, 11.476], [5.123, 5.205, 2.261], [0.483, 13.021, 7.456], [0.751, 9.819, 9.95], [0.364, 1.447, 8.03], [7.698, 12.025, 11.293], [7.05, 4.256, 5.503], [13.205, 2.946, 2.218], [8.867, 12.852, 6.307], [10.022, 9.514, 14.285], [6.654, 5.298, 9.108], [2.017, 11.78, 1.746], [3.068, 13.776, 10.135], [9.557, 10.801, 8.05], [12.831, 2.304, 12.132], [3.07, 14.275, 2.36]]}}, "run_times": ["melt and quench on a learned NEP in LAMMPS, and an anneal on PET-MAD-S 1.6, 6 runs (100 atoms): 626 to 1,385 s each on 4 vCPUs (AMD EPYC, Intel Xeon).", "r²SCAN+rVV10 relaxation in VASP, 6 runs (100 atoms): 542 to 1,729 s each on 16 vCPUs (AMD EPYC, Intel Xeon).", "r²SCAN response to a field in VASP, 3 runs (100 atoms): 1,876 to 3,770 s each on 16 vCPUs (AMD EPYC, Intel Xeon).", "r²SCAN+rVV10 force constants in VASP, 3 runs (100 atoms): 477 to 847 s each on 16 vCPUs (AMD EPYC, Intel Xeon).", "r²SCAN+rVV10 elastic constants in VASP, 6 runs (100 atoms): 662 to 1,584 s each on 16 vCPUs (AMD EPYC, Intel Xeon).", "HSE06 levels in VASP, 4 runs (100 atoms): 168 to 260 s each on 16 vCPUs (Intel Xeon).", "r²SCAN optical spectrum in VASP, 4 runs (100 atoms): 506 to 596 s each on 16 vCPUs (AMD EPYC, Intel Xeon).", "r²SCAN response to a field in VASP, with no result: 194 s on 16 vCPUs (AMD EPYC)."]}